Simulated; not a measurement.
{"formula": "SrCaSe2", "space_group": "P4/nmm", "property": "Bader charges", "method": {"name": "r²SCAN+rVV10, with Bader's analysis of the density", "program": "our DFT code", "known_error": "In our tests on over 100 crystals, our DFT code's and VASP's mean charges of an element differed by 0.01 e in the median, and by about 0.3 e at most, in perchlorates, where our DFT code's match a calculation with all the electrons."}, "notes": ["A Bader charge is not an oxidation state: in a salt it's usually smaller, and in an alloy it also counts how the atoms share the space.", "Our own script averages the atoms' charges, and gives any maximum of the density on a bond between two like atoms of a non-metal or metalloid to those atoms.", "The remaining notes are on the crystal's structure and ground state.", "The gap in r²SCAN+rVV10 is typically 20 to 30% too narrow, by our tests."], "caution": "The crystal's structure or ground state is in some doubt; see the notes after the results.", "values": {"mean_charges_e": {"Sr": 1.49, "Ca": 1.52, "Se": -1.5}, "mean_basin_volumes_Å3": {"Sr": 18.8, "Ca": 14.4, "Se": 39.8}}, "structure": {"origin_choice": 2, "cell": {"a": 4.31, "c": 12.135}, "sites": [["Sr", "2c", 0.25, 0.25, 0.1284], ["Ca", "2c", 0.25, 0.25, 0.6216], ["Se", "2c", 0.25, 0.25, 0.3809], ["Se", "2c", 0.25, 0.25, 0.8688]], "relaxed_in": "r²SCAN+rVV10", "starting_structure": "a calculated one from the Open Quantum Materials Database"}, "ground_state": {"method": "r²SCAN+rVV10", "program": "our DFT code", "energy_above_hull_meV_per_atom": 20, "magnetic_order": "none"}, "notes_on_the_results": {"notes": ["The remaining notes are on the crystal's structure and ground state.", "Another structure of this formula, one from Alexandria in space group R-3m, lies 10 meV per atom below the crystal."]}, "run_times": {"this_property": ["Our DFT code, r²SCAN+rVV10 single point with Bader charges (8 atoms, 243 k-points): 14 s on 4 vCPUs (AMD EPYC)."]}}